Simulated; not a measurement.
{"material": "WSSe (S–W–Se from the bottom) on MoSSe (Se–Mo–S from the bottom), antiparallel", "series": ["One layer on MoSSe (Se–Mo–S from the bottom), antiparallel, on a common lattice: the upper layer changes", "WSSe (S–W–Se from the bottom) on one layer, antiparallel, on a common lattice: the lower layer changes"], "method": "Plane-wave PAW DFT in VASP, with static nuclei and a dipole correction, for a free-standing stack. It's relaxed in r²SCAN+rVV10 at 380 eV and 12×12 k-points, and again in each of rev-vdW-DF2, optB86b-vdW and LDA, on that method's own lattice. The layers are strained to one lattice, at which their tensions cancel, so there is no moiré. HSE06-D3(BJ) gives single points on the r²SCAN+rVV10 structures, at 350 eV and 9×9 k-points. The RPA is a single point on PBEsol's orbitals at the r²SCAN+rVV10 structures, at 350 eV and 6×6 k-points in a cell 21 Å high, extrapolated from a response of up to 150 eV, without its long-wave term. Levels are generalised Kohn–Sham ones, on the mesh and the lines of symmetry, or for HSE06 on its mesh and at the main method's edges and valleys. Spin–orbit coupling is left out unless it's named, and starts with spin were tried in r²SCAN+rVV10. Each layer's type of structure is assumed, and it may never have been made in that form. The whole upper layer is shifted along the cell's long diagonal, and at each shift only its mean place in the plane is held. Each stacking keeps its symmetry, which in the hollows is threefold. Barriers and stresses are read from a Fourier series through those energies and slopes. Real bilayers switch by moving their walls, so the barrier gives no coercive field. The FFT grids are set by hand, so that compared runs share them, and VASP warns wherever one is under its accurate size.", "definitions": "In the eclipsed stacking the facing anions lie over each other, and the hollow ones are a third and two thirds of the cell's long diagonal from it. A stacking's letters are its planes' sites from the bottom, with capitals for the anions and a space between layers. Two layers are parallel if the sites run the same way from the first plane of each to its second. The binding energy is against the layers alone on the same lattice, per area of one interface, and a spacing is between the facing planes of atoms. The potential's step is the electrostatic potential in the vacuum above less that below, and so is positive where the dipole points up. An electron's vacuum level is that much higher below than above. The polarisation is the dipole per area, which is ε₀ times the step. The moved electrons are those that cross the middle of a gap as the layers are put together.", "known_errors": ["Against measurements, r²SCAN+rVV10's mean absolute error, as a share of their mean, is 16% for the steps of BN's and four dichalcogenides' parallel stacks of 2 to 6 layers (chiefly Wang et al., arXiv:2108.07659, and Cao et al., arXiv:2407.20303; 14 values, mostly too low; 18% in changes between like cases, with 13 of 16 the right way; mark met); 2.8% for a BN bilayer's steps up to 1.7 GPa (arXiv:2609.30491; 5 values, mostly too high; 13% in changes between like cases, with 10 of 10 the right way; mark met); 6% for the splittings at K between the layers of WSe₂ (2 values; 36% in changes between like cases, with 1 of 1 the right way; mark met); 7% for bilayers' shear modes (10 values, mostly too low; 29% in changes between like cases, with 4 of 4 the right way; mark met); 6% for their breathing modes (7 values, mostly too low; 48% in changes between like cases, with 5 of 5 the right way; mark met); 51% for a shear wall's width in WS₂ (Weston et al., arXiv:1911.12664, who don't define it; 1 value, too high; mark missed); 0.3% for hexagonal layers' lattice constants, against their bulk crystals' (11 values, mostly too high; 2.2% in changes between like cases, with 53 of 53 the right way; mark met); 1.6% for the distances between layers' middles, against their bulk crystals' (13 values, mostly too high; 3.4% in changes between like cases, with 67 of 67 the right way; mark met). The marks are our own, and were set beforehand.", "Barriers and binding energies weren't checked against measurements. In an early sample of these bilayers, the bridge's energy differs from the RPA's by 6% (40 cases, and 30% at worst) in r²SCAN+rVV10, and by 77% (40 cases, mostly above, and 124% at worst) in HSE06-D3(BJ). Neither the RPA nor HSE06-D3(BJ) has its own spacings, on which that energy depends steeply.", "The LDA has no long-range dispersion. Its binding energies in an early sample of bilayers differ from r²SCAN+rVV10's by 34% (144 cases, mostly below, and 50% at worst).", "In an early sample, Quantum ESPRESSO differs from VASP by 7% (47 cases, mostly below, and at worst −9.9 against +1.9 mV) in the step, and 11% (56 cases, mostly below, and 18% at worst) in the bridge's energy. Each such percentage is the sum of the differences' sizes over the sum of the values'. A later case can differ by more than the sample's worst.", "A Janus layer's own step differs between the codes through Quantum ESPRESSO's potentials, which were made for PBE. In one MoSSe layer its step is 11% under VASP's with PseudoDojo's and 5% over with SG15's, while harder potentials move VASP's by under 2%.", "Band edges and gaps weren't checked against measurements. These methods' gaps, HSE06's included, are usually under a free layer's quasiparticle gap."], "layers_from_the_bottom": [{"layer": "MoSSe (Se–Mo–S from the bottom)", "structure": "trigonal prismatic (H)", "r²SCAN+rVV10": {"own_lattice_constant_A": 3.236, "strain_percent": 0.02, "size_of_its_own_step_V": 0.741}}, {"layer": "WSSe (S–W–Se from the bottom)", "structure": "trigonal prismatic (H)", "r²SCAN+rVV10": {"own_lattice_constant_A": 3.237, "strain_percent": -0.02, "size_of_its_own_step_V": 0.716}}], "symmetry": "The two hollow stackings aren't related by symmetry, so they can differ in energy, and their dipoles needn't be opposite.", "lattice_constant_A": {"r²SCAN+rVV10": 3.236, "rev-vdW-DF2": 3.231, "optB86b-vdW": 3.229, "LDA": 3.186}, "binding_energy_in_the_lower_hollow_meV_per_A2": {"r²SCAN+rVV10": 21.6, "LDA": 12.79}, "stackings": {"first hollow": {"sites": "AbA BaB", "spacing_A": {"r²SCAN+rVV10": 3.116, "rev-vdW-DF2": 3.034, "optB86b-vdW": 3.052, "LDA": 2.926}, "potential's_step_mV": {"r²SCAN+rVV10": 9.3, "rev-vdW-DF2": 15.7, "optB86b-vdW": 14.4, "LDA": 22.5, "HSE06-D3(BJ)": -9.6}, "upward_force_left_on_the_upper_layer_eV_per_A_per_cell": {"HSE06-D3(BJ)": -0.133}, "electrons_moved_up_1e12_per_cm2": {"r²SCAN+rVV10": [-1.01]}, "shear_mode_of_rigid_layers_per_cm": {"r²SCAN+rVV10": 16.7, "rev-vdW-DF2": 17.4, "optB86b-vdW": 17.0, "LDA": 19.1}, "breathing_mode_of_rigid_layers_per_cm": {"r²SCAN+rVV10": 31.0, "rev-vdW-DF2": 32.3, "optB86b-vdW": 31.5, "LDA": 33.2}, "gap_eV": {"r²SCAN+rVV10": 1.015, "rev-vdW-DF2": 0.981, "rev-vdW-DF2 with spin–orbit coupling": 0.956, "optB86b-vdW": 1.008, "LDA": 0.897, "HSE06": 1.399}, "valence_and_conduction_edges_against_the_vacuum_above_eV": {"r²SCAN+rVV10": [-4.838, -3.824], "rev-vdW-DF2": [-4.825, -3.844], "rev-vdW-DF2 with spin–orbit coupling": [-4.812, -3.856], "optB86b-vdW": [-4.795, -3.787], "LDA": [-4.758, -3.86], "HSE06": [-5.043, -3.643]}, "their_places": {"r²SCAN+rVV10": ["Γ, with 43% and 57% on the layers from the bottom", "K, with 100% and 0% on the layers from the bottom"], "rev-vdW-DF2 with spin–orbit coupling": ["Γ, with 44% and 56% on the layers from the bottom", "0.52 of the way from Γ to K, with 71% and 29% on the layers from the bottom"], "HSE06": ["Γ, with 42% and 58% on the layers from the bottom", "K, with 100% and 0% on the layers from the bottom"]}}, "second hollow": {"sites": "AbA CbC", "energy_over_the_first_hollow_meV_per_cell": {"r²SCAN+rVV10": 11.01, "optB86b-vdW": 9.94, "LDA": 17.78, "HSE06-D3(BJ)": 9.63, "RPA@PBEsol": 10.97}, "spacing_A": {"r²SCAN+rVV10": 3.126, "rev-vdW-DF2": 3.033, "optB86b-vdW": 3.056, "LDA": 2.923}, "potential's_step_mV": {"r²SCAN+rVV10": 11.6, "rev-vdW-DF2": 20.0, "optB86b-vdW": 18.1, "LDA": 27.7, "HSE06-D3(BJ)": -8.4}, "upward_force_left_on_the_upper_layer_eV_per_A_per_cell": {"HSE06-D3(BJ)": -0.128}, "electrons_moved_up_1e12_per_cm2": {"r²SCAN+rVV10": [-1.07]}, "shear_mode_of_rigid_layers_per_cm": {"r²SCAN+rVV10": 14.7, "rev-vdW-DF2": 15.8, "optB86b-vdW": 15.3, "LDA": 16.6}, "breathing_mode_of_rigid_layers_per_cm": {"r²SCAN+rVV10": 27.6, "rev-vdW-DF2": 28.3, "optB86b-vdW": 27.8, "LDA": 26.8}, "gap_eV": {"r²SCAN+rVV10": 0.996, "rev-vdW-DF2": 0.949, "rev-vdW-DF2 with spin–orbit coupling": 0.931, "optB86b-vdW": 0.983, "LDA": 0.886, "HSE06": 1.38}, "valence_and_conduction_edges_against_the_vacuum_above_eV": {"r²SCAN+rVV10": [-4.822, -3.826], "rev-vdW-DF2": [-4.795, -3.846], "rev-vdW-DF2 with spin–orbit coupling": [-4.783, -3.853], "optB86b-vdW": [-4.771, -3.788], "LDA": [-4.719, -3.833], "HSE06": [-5.026, -3.646]}, "their_places": {"r²SCAN+rVV10": ["Γ, with 44% and 56% on the layers from the bottom", "K, with 100% and 0% on the layers from the bottom"], "rev-vdW-DF2 with spin–orbit coupling": ["Γ, with 45% and 55% on the layers from the bottom", "K, with 100% and 0% on the layers from the bottom"], "HSE06": ["Γ, with 42% and 58% on the layers from the bottom", "K, with 100% and 0% on the layers from the bottom"]}}, "bridge": {"sites": "midway between the hollows", "energy_over_the_first_hollow_meV_per_cell": {"r²SCAN+rVV10": 18.47, "LDA": 23.76, "HSE06-D3(BJ)": 26.52, "RPA@PBEsol": 16.33}, "spacing_A": {"r²SCAN+rVV10": 3.21, "LDA": 3.048}, "potential's_step_mV": {"r²SCAN+rVV10": 7.5, "LDA": 19.4, "HSE06-D3(BJ)": -12.6}, "upward_force_left_on_the_upper_layer_eV_per_A_per_cell": {"HSE06-D3(BJ)": -0.122}}, "eclipsed": {"sites": "AbA AcA", "energy_over_the_first_hollow_meV_per_cell": {"r²SCAN+rVV10": 70.4, "optB86b-vdW": 68.82, "LDA": 68.1, "HSE06-D3(BJ)": 117.96}, "spacing_A": {"r²SCAN+rVV10": 3.673, "rev-vdW-DF2": 3.595, "optB86b-vdW": 3.601, "LDA": 3.595}, "potential's_step_mV": {"r²SCAN+rVV10": -8.1, "rev-vdW-DF2": -3.1, "optB86b-vdW": -3.8, "LDA": -1.9, "HSE06-D3(BJ)": -25.7}, "upward_force_left_on_the_upper_layer_eV_per_A_per_cell": {"HSE06-D3(BJ)": -0.101}}}, "sliding_between_the_hollows": {"change_in_the_step_from_the_first_to_the_second_mV": {"r²SCAN+rVV10": 2.3, "rev-vdW-DF2": 4.2, "optB86b-vdW": 3.7, "LDA": 5.1, "HSE06-D3(BJ)": 1.2}, "half_the_change_in_polarisation_pC_per_m": {"r²SCAN+rVV10": 0.01, "rev-vdW-DF2": 0.019, "optB86b-vdW": 0.017, "LDA": 0.023, "HSE06-D3(BJ)": 0.005}, "methods_agree_on_that_change's_sign": "yes", "methods_agree_on_the_lower_hollow": "yes", "barrier_from_the_lower_hollow_meV_per_cell": {"r²SCAN+rVV10": 19.19, "LDA": 25.55}, "barrier_from_the_lower_hollow_meV_per_A2": {"r²SCAN+rVV10": 2.116, "LDA": 2.906}, "barrier_from_the_higher_hollow_meV_per_cell": {"r²SCAN+rVV10": 8.18, "LDA": 7.77}, "largest_shear_stress_out_of_the_lower_hollow_MPa": {"r²SCAN+rVV10": 494.0, "optB86b-vdW": 490.0, "LDA": 648.0}}, "r²SCAN+rVV10_along_the_long_diagonal": {"shift_from_the_eclipsed_stacking_A": [0.0, 0.934, 1.868, 2.335, 2.803, 3.27, 3.737, 4.671], "energy_meV_per_cell": [70.4, 44.25, 0.0, 8.94, 18.47, 16.74, 11.01, 46.91], "spacing_A": [3.673, 3.435, 3.116, 3.158, 3.21, 3.174, 3.126, 3.447], "potential's_step_mV": [-8.1, -1.0, 9.3, 8.2, 7.5, 9.2, 11.6, -1.2]}, "r²SCAN+rVV10_structure_in_the_first_hollow": {"cell_A": [[2.8026, -1.6181, 0.0], [2.8026, 1.6181, 0.0], [0.0, 0.0, 24.0]], "fractional_positions": {"Se": "0.0000 0.0000 0.3006; 0.3333 0.3333 0.6994", "Mo": "0.3333 0.3333 0.3712", "S": "0.0000 0.0000 0.4348; 0.3333 0.3333 0.5646", "W": "0.0000 0.0000 0.6285"}}, "run_times": ["r²SCAN+rVV10 relaxation in VASP, 15 runs (3 to 6 atoms): 67 to 522 s each on 8 vCPUs (AMD EPYC, Intel Xeon).", "r²SCAN+rVV10 relaxation in VASP, 6 runs (6 atoms): 205 to 453 s each on 16 vCPUs (AMD EPYC).", "r²SCAN+rVV10 single point and bands in VASP, 2 runs (6 atoms): 198 to 244 s each on 16 vCPUs (AMD EPYC, Intel Xeon).", "r²SCAN+rVV10 single points in VASP, 3 runs (6 atoms): 248 to 616 s each on 8 vCPUs (AMD EPYC).", "rev-vdW-DF2 relaxation in VASP, 18 runs (3 to 6 atoms): 28 to 410 s each on 8 vCPUs (AMD EPYC, Intel Xeon).", "rev-vdW-DF2 single point and bands in VASP, 2 runs (6 atoms): 138 to 145 s each on 8 vCPUs (AMD EPYC).", "rev-vdW-DF2 single point and bands with spin–orbit coupling in VASP, 2 runs (6 atoms): 515 to 561 s each on 16 vCPUs (AMD EPYC).", "rev-vdW-DF2 single points in VASP, 2 runs (6 atoms): 174 to 230 s each on 8 vCPUs (AMD EPYC).", "optB86b-vdW relaxation in VASP, 18 runs (3 to 6 atoms): 32 to 323 s each on 8 vCPUs (AMD EPYC, Intel Xeon).", "optB86b-vdW single point and bands in VASP, 2 runs (6 atoms): 161 to 258 s each on 8 vCPUs (AMD EPYC, Intel Xeon).", "optB86b-vdW single points in VASP, 2 runs (6 atoms): 215 to 348 s each on 8 vCPUs (AMD EPYC, Intel Xeon).", "LDA relaxation in VASP, 18 runs (3 to 6 atoms): 14 to 344 s each on 8 vCPUs (AMD EPYC, Intel Xeon).", "LDA single point and bands in VASP, 2 runs (6 atoms): 94 to 139 s each on 8 vCPUs (AMD EPYC, Intel Xeon).", "LDA single points in VASP, 2 runs (6 atoms): 194 to 212 s each on 8 vCPUs (AMD EPYC).", "HSE06-D3(BJ) single point in VASP, 4 runs (6 atoms): 1,036 to 2,157 s each on 32 vCPUs (AMD EPYC, Intel Xeon).", "r²SCAN+rVV10 single points with spin in VASP, 2 runs (6 atoms): 436 to 553 s each on 8 vCPUs (AMD EPYC, Intel Xeon).", "r²SCAN+rVV10 single points of the layers, together and alone, in VASP, 2 runs (6 atoms): 220 to 253 s each on 8 vCPUs (AMD EPYC, Intel Xeon).", "RPA single point on PBEsol's orbitals in VASP, 3 runs (6 atoms): 1,339 to 2,848 s each on 32 vCPUs (AMD EPYC)."]}